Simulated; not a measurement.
{"formula": "C10H13N3O7", "space_group": "P2_1", "property": "relaxed structure and formation energy", "method": {"name": "r²SCAN+rVV10", "program": "dft", "known_error": "On molecular and organic crystals with hydrogen in our tests, none with a Hubbard U, it put 14 formation energies 0.1 eV per atom below their measured enthalpies, and made volumes 5% too small, on average. Its competing phases and elements may have used any of our builds. Put on one zero, their energies agreed within 0.13 meV per atom in nine of ten, but about one magnetic run in fifty ended in another state."}, "notes": ["The hull is built from a list of measured and predicted phases of these elements, in the same method. Most of those were relaxed by a learned potential and then loosely by DFT, which in a few left the potential's cell as it was.", "The formation energy leaves out zero-point energy, which matters with so much hydrogen, and in our tests those of compounds rich in N–H bonds lay 0.06 to 0.19 eV per atom below their measured enthalpies.", "The cohesive energy is relative to free atoms, and not to free molecules.", "An organic compound can lie far above the hull and still keep, since its bonds change only over high barriers.", "The groups are judged by their atoms' distances, and leave out bonds to metals.", "A label such as C1 counts that element's sites, in the structure's order.", "The formation energy is relative to graphite, H₂ molecules, O₂ molecules and N₂ molecules.", "Our list of phases has no other structure of this formula, so none was compared.", "In a crystal of molecules, the gap in r²SCAN+rVV10 was typically 35 to 45% narrower than by G₀W₀ in our tests."], "values": {"formation_energy_eV_per_atom": -0.296, "energy_above_hull_meV_per_atom": 411, "cohesive_energy_eV_per_atom": 4.59, "band_gap_eV": 2.53, "gap_is_direct": false, "least_direct_gap_eV": 2.62, "density_g_per_cm3": 1.5, "volume_Å3_per_atom": 9.67, "magnetic_order": "none", "covalent_groups_of_non_metals_per_formula_unit": {"C10H13N2O4": 1, "NO3": 1}, "dimensions_of_bonding": 0, "is_polar": true, "nearest_neighbours_Å": {"H–N": 1.02, "C–H": 1.08, "C–O": 1.21, "O–N": 1.23, "C–C": 1.38}, "neighbours": {"C1": "3 C (1 at 1.39, 1 at 1.40 and 1 at 1.50 Å)", "C2, C3, C7 and C10": "1 H at 1.08 to 1.09 Å and 2 C at 1.38 to 1.40 Å (C–C–C 118 to 121°)", "C4": "1 H at 1.09 Å, 1 N at 1.48 Å and 2 C at 1.51 and 1.54 Å", "C5": "2 H at 1.09 Å (107° apart) and 2 C at 1.50 and 1.54 Å (C–C–C 111°)", "C6": "2 O at 1.21 and 1.33 Å (125° apart) and 1 C at 1.51 Å", "C8": "2 C at 1.39 Å and 1 N at 1.45 Å", "C9": "3 H at 1.09 Å and 1 O at 1.45 Å", "H1": "1 N at 1.02 Å, facing 1 O at 2.14 Å (N–H···O 125°)", "H2, H5, H6, H7, H8, H9, H10, H11, H12 and H13": "1 C at 1.08 to 1.09 Å", "H3": "1 N at 1.04 Å, facing 1 O at 1.88 Å (N–H···O 177°)", "H4": "1 N at 1.05 Å, facing 1 O at 1.68 Å (N–H···O 176°)", "O1": "1 C at 1.21 Å", "O2, O4, O5, O6 and O7": "1 N at 1.23 to 1.27 Å", "O3": "2 C at 1.33 and 1.45 Å (116° apart)", "N1": "3 H (1 at 1.02, 1 at 1.04 and 1 at 1.05 Å) and 1 C at 1.48 Å", "N2": "2 O at 1.23 Å (123° apart) and 1 C at 1.45 Å", "N3": "3 O (1 at 1.24, 1 at 1.25 and 1 at 1.27 Å)"}, "lowest_mixture_of_other_formulas": [{"formula": "NH4HCO3", "space_group": "Pccn", "share_of_atoms": 0.606, "formation_energy_eV_per_atom": -0.965, "structure_is_from": "the Materials Project"}, {"formula": "C", "share_of_atoms": 0.227}, {"formula": "NH4CH2O2N", "space_group": "Ibam", "share_of_atoms": 0.167, "formation_energy_eV_per_atom": -0.731, "structure_is_from": "the Materials Project"}], "energy_above_that_mixture_meV_per_atom": 411}, "structure": {"cell": {"a": 5.351, "b": 8.046, "c": 14.919, "beta": 96.64}, "sites": [["C", "2a", 0.0026, 0.0152, 0.1944], ["C", "2a", 0.0162, 0.938, 0.0385], ["C", "2a", 0.0965, 0.4286, 0.8826], ["C", "2a", 0.0755, 0.9234, 0.3557], ["C", "2a", 0.1122, 0.5, 0.7188], ["C", "2a", 0.1062, 0.7378, 0.3451], ["C", "2a", 0.2161, 0.1147, 0.1911], ["C", "2a", 0.2294, 0.0359, 0.0377], ["C", "2a", 0.2548, 0.5306, 0.2533], ["C", "2a", 0.3312, 0.1258, 0.1129], ["H", "2a", -0.0041, 0.5792, 0.54], ["H", "2a", 0.0566, 0.371, 1.0218], ["H", "2a", 0.1172, 0.8954, 0.4956], ["H", "2a", 0.1835, 0.4105, 0.5482], ["H", "2a", 0.1611, 0.6235, 0.6954], ["H", "2a", 0.0847, 0.4618, 0.2624], ["H", "2a", 0.2631, 0.3527, 0.8803], ["H", "2a", 0.2579, 0.9818, 0.3541], ["H", "2a", 0.2855, 0.4267, 0.7283], ["H", "2a", 0.2932, 0.1824, 0.2509], ["H", "2a", 0.4133, 0.4825, 0.2984], ["H", "2a", 0.2961, 0.5275, 0.1838], ["H", "2a", 0.4966, 0.2019, 0.1095], ["O", "2a", 0.032, 0.6354, 0.3953], ["O", "2a", 0.2676, 0.9588, 0.8908], ["O", "2a", 0.2203, 0.7047, 0.2729], ["O", "2a", 0.2608, 0.2517, 0.4112], ["O", "2a", 0.3334, 0.7791, 0.5821], ["O", "2a", 0.4753, 0.3478, 0.5327], ["O", "2a", 0.471, 0.6414, 0.046], ["N", "2a", -0.0022, 0.9547, 0.4459], ["N", "2a", 0.3498, 0.0456, 0.9554], ["N", "2a", 0.4659, 0.2915, 0.4531]], "relaxed_in": "r²SCAN+rVV10", "before_relaxation": {"source": "a measured one from the Crystallography Open Database", "space_group": "P2_1", "cell": {"a": 5.372, "b": 8.424, "c": 15.38, "beta": 93.67}, "sites": [["C", "2a", 0.0065, 0, 0.2025], ["C", "2a", 0.0283, 0.9164, 0.0543], ["C", "2a", 0.0808, 0.4079, 0.8659], ["C", "2a", 0.0848, 0.9229, 0.3607], ["C", "2a", 0.1003, 0.492, 0.7094], ["C", "2a", 0.1167, 0.746, 0.3506], ["C", "2a", 0.2056, 0.1018, 0.1908], ["C", "2a", 0.2205, 0.0162, 0.0457], ["C", "2a", 0.3066, 0.5491, 0.2691], ["C", "2a", 0.3149, 0.1101, 0.1119], ["H", "2a", 0.0094, 0.558, 0.5431], ["H", "2a", 0.0311, 0.3539, 0.9924], ["H", "2a", 0.1124, 0.913, 0.4882], ["H", "2a", 0.146, 0.409, 0.5461], ["H", "2a", 0.1478, 0.598, 0.6921], ["H", "2a", 0.1508, 0.4974, 0.2537], ["H", "2a", 0.2137, 0.3392, 0.8593], ["H", "2a", 0.2472, 0.974, 0.3556], ["H", "2a", 0.2495, 0.427, 0.7135], ["H", "2a", 0.2663, 0.1653, 0.2369], ["H", "2a", 0.385, 0.4996, 0.3199], ["H", "2a", 0.4137, 0.5403, 0.2216], ["H", "2a", 0.4486, 0.1777, 0.1043], ["O", "2a", 0.0253, 0.649, 0.3947], ["O", "2a", 0.2526, 0.9349, 0.9028], ["O", "2a", 0.2619, 0.7159, 0.2871], ["O", "2a", 0.2827, 0.2454, 0.4132], ["O", "2a", 0.3157, 0.7692, 0.581], ["O", "2a", 0.4776, 0.3588, 0.5199], ["O", "2a", 0.495, 0.619, 0.0471], ["N", "2a", 0.0023, 0.9538, 0.4486], ["N", "2a", 0.3392, 0.0223, 0.961], ["N", "2a", 0.4793, 0.2878, 0.4504]]}}, "measured": ["Measured at 298 K: a = 5.372 Å, b = 8.424 Å, c = 15.380 Å and β = 93.67° (Wen, Acta Crystallographica E, 2008; COD 2219533). The relaxed volume is 8.1% smaller. In the measured cell, the relaxed fractional coordinates put the farthest atom 0.84 Å from its measured place. One C atom's 2 nearest C in the measured crystal lie at a mean of 1.35 Å, and in the relaxed one the same atoms lie at a mean of 1.39 Å. Either the calculation or the measurement may be at fault, since published coordinates are often much less sure than the cell."], "notes_on_the_results": {"notes": ["DFT reaches this structure both by itself and after a learned potential has taken the relaxation's first steps. No distortion of lower symmetry was looked for, except any that an order of spins or orbitals brings, so the crystal may be unstable against one.", "Its volume ends 8% smaller than in the measured structure from which it began. The calculation leaves out thermal and zero-point expansion.", "The strongest bonds, judged by their lengths, form separate C₁₀H₁₃O₄N₂ and NO₃ groups, and the shortest contact between those is H–O at 1.68 Å. Between atoms other than H it is O–N at 2.73 Å.", "No moments survive from a start with parallel spins.", "The band gap is indirect, from the zone-boundary point k = (0, 0, 0.5) to the zone-boundary point k = (0.5, 0, −0.5). The least direct gap lies at the zone-boundary point k = (0, 0, 0.5). Here k is in the reciprocal axes of the conventional cell."]}, "run_times": {"relaxation_and_ground_state": ["The learned potential PET-MAD, first guess at the structure, which DFT may not use (66 atoms): 61 s on 4 vCPUs (AMD EPYC).", "r²SCAN+rVV10 single point, 2 runs (66 atoms, spin-polarised): 19 s (16 k-points) and 23 s (12 k-points) on 16 vCPUs.", "r²SCAN+rVV10 relaxation, 5 runs (66 atoms): from 15 s (16 k-points, 2 steps) to 47 s (12 k-points, 14 steps) on 16 vCPUs, summing to 2.6 min.", "r²SCAN+rVV10 single point with band energies, 2 runs (66 atoms, 16 k-points): 24 s (bands at 67 k-points) and 26 s (bands at 32 k-points) on 16 vCPUs (AMD EPYC).", "Together these used 70 vCPU-minutes."]}}